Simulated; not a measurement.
{"step": "Ni(CH2CHCH2)2* → Ni(CH2CHCH2)(CH2CHCH)* + H*", "covered_by": "I*, 6 in the cell, or 5.2 a nm²", "face": "NiSi(111)", "about": "Part of a network of reactions for the thermal atomic layer deposition of NiSi on itself. The slab was cut from the crystal at rev-vdW-DF2's lattice (a = 5.156, b = 3.364, c = 5.600 Å), and is 8.2 Å thick, with its lowest 57% of atoms held and Ni and Si outermost. In rev-vdW-DF2 it had the lowest surface energy, by only 1 to 3%, of 39 endings of 9 low-index faces that aren't polar, each in its smallest cell, at chemical potentials midway between those of the film's equilibria with its two neighbouring solids. In rev-vdW-DF2's tests of this slab with Cl, CO and an adatom, a finer k-mesh than the energies' moved an energy of adsorption by up to 0.01 eV (0.8%), a wider cell (where the site was the same) by 0.009 eV (0.7%), and more held layers by 0.03 eV (2.3%), where the percentages are of those energies' mean size.", "method": "Plane-wave PAW DFT in our DFT code. rev-vdW-DF2 made the structures and vibrations, from starts that learned potentials proposed, and r²SCAN+rVV10, optB88-vdW and RPBE are single points on those structures. optB88-vdW is close kin to rev-vdW-DF2, so their agreement shows little. RPBE has no dispersion, so it binds large fragments too weakly, to the slab and to each other. A star marks what is adsorbed. Energies are electronic, with no zero-point energy unless they say so. PET-MAD ran with D3 dispersion. The slab is Ni42Si48, with its lowest 51 atoms held, in a cell of 1.16 nm² by 25 Å, with a dipole correction. Its k-mesh is 2×2 shifted for structures and 3×3 shifted for energies, which are extrapolated from a Gaussian smearing of 0.2 eV. Each energy had a search for lower electronic states. rev-vdW-DF2's also tested for a magnet, and the other methods have spin only where it found one. In a bond or a structure the slab's atoms are marked (s) and the layer's (l), and z is from the slab's highest atom under the layer alone. Atoms count as bonded within 1.22 times the sum of their covalent radii plus 0.1 Å, and hollows of different stacking aren't told apart. Wavenumbers are with the slab held still, so by the reduced mass the stretch of a bond to one of its atoms is too low, by up to about half where that atom is much the lighter. The layer is held still too, so the stretch of a heavy atom's bond to one of its light atoms can be several times too low. The layer's copies are spectators, and whatever the equation names is added to them. Every structure has that same count, which stay whole on the slab but are arranged anew, and its energy is taken against the layer alone, as its own search arranged it, which needn't be the lowest way. What is added can squeeze the spectators into the rest of a small cell, which can cost more than on a wide face at this coverage. Only a metal atom that is added, bare or in a complex, may bond to spectators, and not if one of its ligands is their like. Any other bond to one counts as another species, and so as another step. Whether such a layer would form, or last at a process's temperature, isn't tested here. Each reactant and product is at its lowest found, in a cell of its own with the whole layer. But Ni(CH2CHCH2)2* was sought by landing the free molecule, so a lower form may lie behind a barrier. A path may pass through such a form, and the values still count from the given one.", "the_layer_alone_in_rev-vdW-DF2": {"copies_by_their_bonds": {"I to 1 Si": 4, "I to 1 Ni and 1 Si": 2}}, "search": "The learned potential PET-MAD began 18 scans and 40 guesses with the bonds half made, tried tops in 80 further arrangements of the spectators, and refined the lowest. DFT tried 3 of its lowest paths, and a lower one may exist. Moves between sites, of the spectators too, are taken to be faster than the step.", "known_errors": ["Against 15 barriers of small molecules on Ru, Rh, Ir and NiAl, derived from measurements (three are those of functionals that match molecular beams, one of them RPBE), the mean absolute error was 0.41 eV (46% of the mean size) in rev-vdW-DF2, 0.50 (55%) in r²SCAN+rVV10, 0.35 (39%) in optB88-vdW and 0.16 (18%) in RPBE. On average rev-vdW-DF2 put the 7 from the gas 0.56 eV (77%) too low, the 5 splittings on the surface 0.29 eV (31%) too low and the 3 recombinations 0.28 eV (22%) too high. In rev-vdW-DF2, 29 differences between them of over 0.2 eV (0.87 on average) were 58% off, and 86% had the right sign. So rev-vdW-DF2 missed our pass mark (0.2 eV and 25%, with differences under 50% off and 85% right in sign). RPBE met it. Trends between faces are barely tested. No measured case had a halogen, a precursor or a large ligand, or was on Mo or a silicide.", "In all 26 whole reactions that were checked against tabulated enthalpies (of metal halides, carbonyls and RuO₄), all four methods put the way from the gaseous precursor to the film too far uphill, by a mean 1.6 to 1.9 eV a molecule (47% to 57% of the mean size). Their spread doesn't show this error, and how it's shared among the steps is unknown.", "That check is of clean faces. Among spectators only two values were checked, water's binding among O on Ru and CO's barrier to burning among O on Rh (with 0.44 of a layer, against the measured 0.5), and the mean absolute error was 0.18 eV (20% of the mean size) in rev-vdW-DF2, 0.33 (37%) in r²SCAN+rVV10, 0.18 (21%) in optB88-vdW and 0.27 (30%) in RPBE. These are too few for a pass.", "A lower arrangement may exist. A fragment that is no step's reactant has seldom had such a start.", "Of 161 random states and tops on covered faces, a search twice as long from another seed found one lower by over 0.1 eV for 29 (18%), by 1.12 eV at most, and only a higher one for 25. It found one for 1 of the 2 that had none.", "In 14 random cases with no spin in the narrower cells, VASP's r²SCAN+rVV10 gave the saddles' heights over their two ends within 0.008 eV of this program's on average (1.0% of their mean size), and 0.04 eV at worst."], "outcome": "The top is a saddle that was converged on DFT's forces, with a negative curvature along its mode. DFT relaxations from its two sides gave the structures before and after it. Those could stop at 0.05 eV/Å, so either may be a shelf and no true minimum.", "top_above_the_reactants_eV": {"covered": {"rev-vdW-DF2": 1.04, "r²SCAN+rVV10": 1.09, "optB88-vdW": 1.07, "RPBE": 1.09, "range": "0.05 eV, 5% of their mean size (0.05 eV without RPBE)"}, "clean": {"rev-vdW-DF2": 1.21, "r²SCAN+rVV10": 1.24, "optB88-vdW": 1.21, "RPBE": 1.26}}, "top_above_the_free_molecule_eV": {"covered": {"rev-vdW-DF2": 0.05, "r²SCAN+rVV10": -0.04, "optB88-vdW": 0.22, "RPBE": 2.9, "range": "2.94 eV, 366% of their mean size (0.26 eV without RPBE)", "signs": "differ"}, "clean": {"rev-vdW-DF2": -1.99, "r²SCAN+rVV10": -2.32, "optB88-vdW": -2.04, "RPBE": -0.53}}, "rise_of_the_top_from_the_clean_face_eV": {"rev-vdW-DF2": 2.04, "r²SCAN+rVV10": 2.28, "optB88-vdW": 2.26, "RPBE": 3.43, "range": "1.39 eV, 56% of their mean size (0.24 eV without RPBE)", "signs": "agree"}, "entrance": {"about": "A rough estimate of what it costs to get through the layer. PET-MAD pressed the molecule through the layer onto the slab and lifted it off in several ways, and DFT relaxed only the highest point of the lowest one or two, with the height of its centre held and springs that keep its bonds from stretching far, which can raise it. A point whose layer then moved by over 0.8 Å is passed over, so the easiest way in may be lower. It lay 2.5 Å from the slab. That is no saddle, it includes any rearranging of the layer, and the factor has no entropy.", "above_the_free_molecule_eV": {"rev-vdW-DF2": 0.29, "r²SCAN+rVV10": 0.28, "optB88-vdW": 0.23, "RPBE": 2.31, "range": "2.08 eV, 268% of their mean size (0.06 eV without RPBE)", "signs": "agree"}, "°C": [200, 300, 400], "log10_Boltzmann_factor": {"rev-vdW-DF2": [-3.1, -2.5, -2.2], "r²SCAN+rVV10": [-3.0, -2.5, -2.1], "optB88-vdW": [-2.5, -2.0, -1.7], "RPBE": [-24.6, -20.3, -17.3], "range": [22.1, 18.3, 15.6], "range_without_RPBE": [0.6, 0.5, 0.5]}}, "rates": {"about": "By transition-state theory, at kT/h over the highest in free energy of the top and the two sides, with no tunnelling, diffusion or count of equivalent paths. Where two fragments meet, a constant is per site, and is to be multiplied by both coverages. The adsorbate's atoms vibrate harmonically on a rigid slab, with imaginary modes and those under 50 cm⁻¹ raised to that, which understates the entropy of what is loosely bound. They leave out the layer's own vibrations and the entropy of its arrangements. The products apart have no energy here, so no rise to them is counted.", "°C": [200, 300, 400], "forward": {"rev-vdW-DF2_zero_point_change_to_the_top_eV": -0.22, "rev-vdW-DF2_prefactor_over_the_top_at_300_°C_per_s": "1.4e+13", "log10_rate_constant_per_s": {"rev-vdW-DF2": [4.3, 5.9, 7.1], "r²SCAN+rVV10": [3.8, 5.5, 6.7], "optB88-vdW": [4.0, 5.7, 6.9], "RPBE": [3.8, 5.5, 6.7], "range": [0.5, 0.4, 0.4], "range_without_RPBE": [0.5, 0.4, 0.4]}}, "from_the_gas": {"about": "Of an ideal gas that is trapped at every collision, and then either leaves or takes this step, on 15 sites a nm². It assumes a free way to where the path begins, which may be a ready hole in the layer, so the real chance may be orders of magnitude lower, as by the entrance's factor.", "collisions_per_site_and_s_at_10_Pa": [6800.0, 6200.0, 5700.0], "log10_chance_per_collision_if_the_way_in_is_free": {"rev-vdW-DF2": [-6.1, -6.0, -6.0], "r²SCAN+rVV10": [-5.1, -5.2, -5.3], "optB88-vdW": [-7.9, -7.5, -7.2], "RPBE": [-36.4, -31.1, -27.3], "range": [31.3, 25.9, 22.0], "range_without_RPBE": [2.8, 2.3, 1.9]}}}, "in_rev-vdW-DF2": {"apart": {"Ni(CH2CHCH2)2*": "Ni to 1 Ni and 3 Si; C to 1 Si (×2)", "H*": "H to 1 Si"}, "along_the_path": {"before": {"eV_against_the_top_on_the_structures_mesh": -1.04, "parting_C2–H3_Å": 1.1, "bonded": "Ni to 1 Ni and 3 Si; C to 1 Si (×2)"}, "top": {"eV_against_the_top_on_the_structures_mesh": 0.0, "parting_C2–H3_Å": 1.53, "bonded": "Ni to 1 Ni and 3 Si; C to 1 Si (×2); H to 1 Ni"}, "after": {"eV_against_the_top_on_the_structures_mesh": -0.18, "parting_C2–H3_Å": 2.09, "bonded": "Ni to 1 Ni and 3 Si; C to 1 Si (×2); H to 1 Ni and 1 Si"}}, "at_the_top": {"bonds_to_the_slab_Å": {"Ni1–Si(s)": [2.27, 2.31, 2.35], "Ni1–Ni(s)": [2.66], "C2–Si(s)": [1.91], "H3–Ni(s)": [1.76], "C15–Si(s)": [1.94]}, "own_bonds_Å": {"C2–C5": 1.4, "Ni1–C7": 2.23, "C5–C7": 1.4, "Ni1–C10": 2.12, "Ni1–C13": 2.3, "C10–C13": 1.38, "C13–C15": 1.47}, "bader_charge_e": -1.54, "bader_charges_e": {"Ni1": -0.02, "C2": -0.77, "C5": -0.01, "C7": -0.14, "C10": -0.14, "C13": -0.07, "C15": -0.61}, "work_function_eV": {"the_layer_alone": 4.92, "with_it": 4.56}, "wavenumbers_cm-1": "900i 114 136 161 173 187 209 213 226 249 273 312 372 391 413 453 511 575 661 705 715 746 807 871 885 910 942 965 1028 1051 1061 1094 1100 1182 1235 1265 1283 1366 1390 1413 1484 1515 2960 2988 3006 3007 3014 3032 3080 3091 3125", "to_the_nearest_spectators_Å": ["H12–I(l) 2.65", "H17–I(l) 2.75", "H16–I(l) 2.79"], "structure_Å": "Ni1 0.00 0.00 0.81; C2 -0.70 -3.48 1.27; H3 -1.81 -2.92 0.38; H4 -1.37 -4.32 1.51; C5 -0.64 -2.50 2.27; H6 -1.50 -2.47 2.96; C7 0.34 -1.51 2.41; H8 1.37 -1.81 2.22; H9 0.24 -0.89 3.31; C10 -0.33 1.42 2.35; H11 -0.96 0.79 2.98; H12 -0.79 2.35 2.02; C13 1.05 1.35 2.35; H14 1.57 0.57 2.90; C15 1.88 2.45 1.84; H16 1.45 3.42 2.11; H17 2.89 2.40 2.27; Ni(s) 1.21 0.83 -1.41; Si(s) -0.81 1.72 -0.58; Si(s) -1.19 -1.37 -0.56; Si(s) 1.97 -0.85 -0.04; Si(s) 0.45 -3.84 -0.20; Ni(s) -3.18 -2.53 -0.66; Si(s) 2.17 2.48 -0.08; I(l) -3.25 3.16 2.59; I(l) 5.57 2.90 1.86; I(l) -0.38 5.54 2.08"}}, "notes": ["In RPBE the reactant lies above the free molecule at this structure, so barriers and rates from that state mean little there."], "run_times": ["a search for a fragment's layers with the learned potential PET-MAD (102 atoms): 2,554 s on 16 vCPUs (AMD EPYC).", "anneals by molecular dynamics, and relaxations with a learned potential, and not DFT (96 atoms): 101 s on one shared H100.", "relaxations with a learned potential, and not DFT (96 atoms): 1 s on one shared H100.", "rev-vdW-DF2 relaxation of a slab in our DFT code, 5 runs (96 atoms): 73 to 137 s each on 16 vCPUs (AMD EPYC).", "rev-vdW-DF2 single point on a slab in our DFT code, with a search for lower electronic states, 3 runs (96 to 113 atoms): 45 to 534 s each on 16 vCPUs (AMD EPYC, Intel Xeon).", "a search for a fragment's poses with the learned potential PET-MAD (107 atoms): 1,981 s on 16 vCPUs (AMD EPYC).", "a search for a step's saddles with the learned potential PET-MAD, 2 runs (107 to 113 atoms): 1,349 to 1,643 s each on 16 vCPUs (AMD EPYC, Intel Xeon).", "a search for a fragment's poses among spectators with the learned potential PET-MAD (113 atoms): 1,208 s on 16 vCPUs (AMD EPYC).", "rev-vdW-DF2 search for a saddle and its ends in our DFT code, with the learned potential PET-MAD choosing the steps (113 atoms): 2,875 s on 16 vCPUs (Intel Xeon).", "r²SCAN+rVV10 single point on a slab in our DFT code, with a search for lower electronic states, 2 runs (96 to 113 atoms): 209 to 577 s each on 16 vCPUs (AMD EPYC, Intel Xeon).", "optB88-vdW single point on a slab in our DFT code, with a search for lower electronic states, 2 runs (96 to 113 atoms): 77 to 151 s each on 16 vCPUs (AMD EPYC, Intel Xeon).", "RPBE single point on a slab in our DFT code, with a search for lower electronic states, 2 runs (96 to 113 atoms): 62 to 190 s each on 16 vCPUs (AMD EPYC, Intel Xeon).", "rev-vdW-DF2 force constants of an adsorbate by finite differences in our DFT code, 3 runs (113 atoms): 1,845 to 2,016 s each on 16 vCPUs (Intel Xeon)."]}